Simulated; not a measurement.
{"material": "A free film of polar orthorhombic (Pca2₁) HfO2 with (001) faces, 6 layers of cations thick, in a 1×2 cell, at its crystal's own lattice, with 2 × (OH⁻ added on the polarisation's positive face and H⁺ added on its negative one) in the cell, doped with 1 × (1 Be for Hf and 1 O vacancy) in the cell", "series": ["A free film of polar orthorhombic (Pca2₁) HfO2 with (001) faces, 6 layers of cations thick, in a 1×2 cell, at its crystal's own lattice, with 2 × (OH⁻ added on the polarisation's positive face and H⁺ added on its negative one) in the cell, doped with 1 × (a dopant's neutral group) in the cell. What changes is the dopant.", "A free film of HfO2, 6 layers of cations thick, with 4 in each, at its crystal's own lattice, doped with 1 × (1 Be for Hf and 1 O vacancy) in the cell. What changes is the phase and its face.", "A free film of a compound in the phase polar orthorhombic (Pca2₁) with (001) faces, 6 layers of cations thick, in a 1×2 cell, at its crystal's own lattice, with 2 × (OH⁻ added on the polarisation's positive face and H⁺ added on its negative one) in the cell, doped with 1 × (1 Be for the host's cation and 1 O vacancy) in the cell. What changes is the compound."], "method": "Plane-wave PAW DFT in VASP 6.6.1, with static nuclei and a 600 eV cutoff, on a neutral periodic film of Hf23BeO49H4 with 14 Å of vacuum and a dipole correction. It was cut from the crystal's r²SCAN+rVV10 structure (indexed on a cell of 5.225, 5.015 and 5.038 Å at 90.0°, 90.0° and 90.0°), with a face of 5.015 × 10.449 Å at 90.0°. Energies are on a 2×1 k-mesh that is shifted off Γ. Levels are on a 2×1 one with Γ, which can miss a band's edge, and so are HSE06's energies, as differences from r²SCAN+rVV10's. One-shot HSE06 is HSE06's energy and levels on r²SCAN+rVV10's orbitals, without self-consistency. There is no vibrational energy, substrate or electrode. The cell has 24 cation sites, 4 in each layer, so the dopants aren't dilute. At each depth the learned potential PET-MAD, with an electrostatic term of ours, searched their sites and surroundings, from the undoped film's r²SCAN+rVV10 structure. The dopants stay in the named layers of cations, or for an anion beside them, and anything that only balances their charge may lie about a layer further. The middle is only 2 layers under a face's, so it isn't the bulk. It is both central layers, which dopants may share, so the sign of the vacuum's step there can depend on which the search took. The faces' water and hydroxyls start as in the undoped film. Their protons may move, and their O may be replaced or taken, but they weren't otherwise searched again. A vacancy is the undoped film's site that ends empty, so one at an adsorbed water's or hydroxyl's place means that this has filled the vacancy in the lattice. r²SCAN+rVV10 relaxed the lowest few, with every atom free and steps from PET-MAD, and the other functionals' values are single points on the lowest that keeps the phase, or failing that the lowest. For the solution energy the undoped film takes up 1 cation of wurtzite BeO and gives off 1 cation of monoclinic HfO2. By our own mark, a doped film keeps its phase if the bonds of the half of its cations that lie furthest from the dopants are, as vectors, within 0.16 Å of the undoped film's on average.", "known_errors": ["r²SCAN+rVV10's segregation energies, against 4 estimated from annealed surfaces (Y in ZrO2 and Al2O3, Ca in MgO and Mg in Al2O3): 143% off on average (our mark is 50%), and 3 are too large in size; 4 of 4 have the right sign. This missed our marks. Their trends across dopants, and the solution energies, are unchecked.", "The crystals' ionisation energies in HSE06, one-shot or self-consistent, against 9 from photoemission on oxides and GaN: 7% off on average (our mark is 10%), and 3 are too large in size; the changes between them are 71% off (mark 50%), and 24 of 27 go the right way. This missed our marks.", "A search with twice the effort, from another seed, found a lower form, by over 0.05 eV a cell, in 3 of 35 of the dopants' depths that keep their phase. The largest gain was 1.05 eV a cell, or 70% of their mean solution energy.", "With hydrogen on the faces, the levels depend on which of several nearly tied arrangements is lowest. In 33 of our first 94 watered films with several forms, those within 0.1 eV of each other differed by over 0.5 eV in the vacuum's step, and by up to 1.9 eV, or 30% of an ionisation energy.", "In PBEsol, Quantum ESPRESSO's energies for each area differ from VASP's by 1.1% on average, in 82 of our bare films.", "On average over the 348 of our bare HfO2 films that had both, one-shot HSE06 differs from self-consistent HSE06 by 0.3% in the energy for each area, +0.05 eV (+0.6%) in the ionisation energy and +0.13 eV (+2.5%) in the gap.", "Another code, our DFT code, with its own PAW files, puts the polar, antipolar and tetragonal crystals' r²SCAN+rVV10 energies over the monoclinic's within 2.1 meV per cation of VASP's, and within 3.5%.", "A dopant's own empty level may be further off. One-shot gaps are wider than self-consistent ones by 10% in TiO2, 32% in CeO2, and within 5% of them in our other compounds that had both.", "A doped film often has several nearly tied forms, and which is lowest can change the vacuum's step by 1 eV, or as much as its whole size."], "doubts": ["Some of these results are doubtful; see the notes after them."], "thickness_at_the_crystal's_density_nm": 1.51, "the_polarisation's_positive_face": "bottom", "segregation_energy_eV_per_Be": {"about": "The film's energy with the dopants there, over that with them in its middle.", "in the top layer": {"r²SCAN+rVV10": -1.411, "r²SCAN": -1.268, "PBEsol": -1.22, "LDA": -1.416, "one-shot HSE06": -1.271, "methods_agree_on_the_sign": "yes"}, "in the bottom layer": {"r²SCAN+rVV10": -0.635, "r²SCAN": -0.431, "PBEsol": -0.394, "LDA": -0.597, "one-shot HSE06": -0.253, "methods_agree_on_the_sign": "yes"}}, "about_the_edges": "Against the vacuum beside each face. The film's own edges are its last filled and first empty levels, wherever in the film they lie.", "the_undoped_film's_own_edges_eV": {"r²SCAN+rVV10": {"top": {"ionisation_energy": 5.83, "electron_affinity": 1.64}, "bottom": {"ionisation_energy": 6.91, "electron_affinity": 2.72}, "gap": 4.19}, "one-shot HSE06": {"top": {"ionisation_energy": 6.58, "electron_affinity": 1.32}, "bottom": {"ionisation_energy": 7.66, "electron_affinity": 2.4}, "gap": 5.26}}, "about_the_sites": "Coordinations are Hoppe's effective ones, with their weighted bond lengths, and charges are Bader's. A vacancy's place is the undoped film's O site that is left over when the others are paired with the doped film's anions. Those often move so that two or more sites share the vacancy, and another of them, a few Å away, could then as well have been given.", "with_the_dopants": {"in the top layer": {"search": "PET-MAD relaxed 959 starts, of which 0 left the phase, and r²SCAN+rVV10 relaxed 3. Of PET-MAD's starts, 9 came from the forms that like dopants or hosts take. The others ended +0.09 and +0.22 eV from this one.", "r²SCAN+rVV10_change_in_the_bonds_far_from_them_A": 0.01, "that_change_in_each_layer_from_the_top_A": [0.73, 0.31, 0.06, 0.02, 0.01, 0.0], "solution_energy_eV_per_Be": {"r²SCAN+rVV10": 0.092, "r²SCAN": -0.045, "PBEsol": 0.009, "LDA": 0.149, "one-shot HSE06": -0.19, "methods_agree_on_the_sign": "no"}, "change_from_the_undoped_film_in_the_top's_vacuum_over_the_bottom's_eV": {"r²SCAN+rVV10": 0.36, "r²SCAN": 0.37, "PBEsol": 0.33, "LDA": 0.33}, "the_film's_own_edges_eV": {"r²SCAN+rVV10": {"top": {"ionisation_energy": 6.11, "electron_affinity": 1.76}, "bottom": {"ionisation_energy": 6.83, "electron_affinity": 2.47}, "gap": 4.36}, "one-shot HSE06": {"top": {"ionisation_energy": 6.87, "electron_affinity": 1.37}, "bottom": {"ionisation_energy": 7.59, "electron_affinity": 2.09}, "gap": 5.5}}, "r²SCAN+rVV10_sites": [{"what": "Be", "depth_under_the_top_layer_A": -0.55, "coordination": 2.9, "bond_A": 1.538, "bader_charge_e": 1.72}, {"what": "O vacancy", "depth_under_the_top_layer_A": 0.68, "distances_to_those_before_A": [2.23]}]}, "in the middle": {"search": "PET-MAD relaxed 712 starts, of which 124 left the phase, and r²SCAN+rVV10 relaxed 5. Of PET-MAD's starts, 18 came from the forms that like dopants or hosts take. The others ended +0.58 (out of the phase), +0.74, +0.98 and +1.09 eV from this one.", "r²SCAN+rVV10_change_in_the_bonds_far_from_them_A": 0.1, "that_change_in_each_layer_from_the_top_A": [0.5, 0.55, 0.55, 0.18, 0.04, 0.02], "solution_energy_eV_per_Be": {"r²SCAN+rVV10": 1.503, "r²SCAN": 1.223, "PBEsol": 1.228, "LDA": 1.565, "one-shot HSE06": 1.081, "methods_agree_on_the_sign": "yes"}, "change_from_the_undoped_film_in_the_top's_vacuum_over_the_bottom's_eV": {"r²SCAN+rVV10": 1.7, "r²SCAN": 1.71, "PBEsol": 1.6, "LDA": 1.61}, "the_film's_own_edges_eV": {"r²SCAN+rVV10": {"top": {"ionisation_energy": 7.16, "electron_affinity": 3.0}, "bottom": {"ionisation_energy": 6.53, "electron_affinity": 2.36}, "gap": 4.17}, "one-shot HSE06": {"top": {"ionisation_energy": 7.92, "electron_affinity": 2.62}, "bottom": {"ionisation_energy": 7.28, "electron_affinity": 1.99}, "gap": 5.3}}, "r²SCAN+rVV10_sites": [{"what": "Be", "depth_under_the_top_layer_A": 5.31, "coordination": 3.0, "bond_A": 1.577, "bader_charge_e": 1.73}, {"what": "O vacancy", "depth_under_the_top_layer_A": 3.39, "distances_to_those_before_A": [2.55]}]}, "in the bottom layer": {"search": "PET-MAD relaxed 1103 starts, of which 0 left the phase, and r²SCAN+rVV10 relaxed 5. Of PET-MAD's starts, 10 came from the forms that like dopants or hosts take. The others ended +0.04, +0.04, +0.06 and +0.12 eV from this one.", "r²SCAN+rVV10_change_in_the_bonds_far_from_them_A": 0.01, "that_change_in_each_layer_from_the_top_A": [0.01, 0.01, 0.02, 0.05, 0.15, 0.87], "solution_energy_eV_per_Be": {"r²SCAN+rVV10": 0.868, "r²SCAN": 0.792, "PBEsol": 0.835, "LDA": 0.968, "one-shot HSE06": 0.828, "methods_agree_on_the_sign": "yes"}, "change_from_the_undoped_film_in_the_top's_vacuum_over_the_bottom's_eV": {"r²SCAN+rVV10": -0.22, "r²SCAN": -0.22, "PBEsol": -0.19, "LDA": -0.18}, "the_film's_own_edges_eV": {"r²SCAN+rVV10": {"top": {"ionisation_energy": 5.56, "electron_affinity": 1.64}, "bottom": {"ionisation_energy": 6.86, "electron_affinity": 2.94}, "gap": 3.92}, "one-shot HSE06": {"top": {"ionisation_energy": 6.32, "electron_affinity": 1.32}, "bottom": {"ionisation_energy": 7.62, "electron_affinity": 2.62}, "gap": 5.0}}, "r²SCAN+rVV10_sites": [{"what": "Be", "depth_under_the_top_layer_A": 11.85, "coordination": 3.0, "bond_A": 1.574, "bader_charge_e": 1.73}, {"what": "O vacancy", "depth_under_the_top_layer_A": 13.86, "distances_to_those_before_A": [2.53]}]}}, "r²SCAN+rVV10_structure_with_the_dopants_in_the_top_layer": {"cell_A": [[5.015, 0.0, 0.0], [0.0, 10.449, 0.0], [0.0, 0.0, 30.7]], "fractional_positions": {"H": "0.2785 0.8922 0.7722; 0.4740 0.6308 0.7616; 0.6638 0.4566 0.2408; 0.2789 0.1845 0.2278", "O": "0.1941 0.8855 0.7443; 0.5061 0.6524 0.7317; 0.5636 0.3828 0.7311; 0.1189 0.1465 0.7264; 0.0711 0.4150 0.6732; 0.0747 0.9408 0.6709; 0.9339 0.6764 0.6707; 0.4480 0.6119 0.6514; 0.4575 0.1388 0.6511; 0.5216 0.8559 0.6504; 0.5643 0.3763 0.6468; 0.9177 0.0680 0.5896; 0.0605 0.3137 0.5889; 0.0641 0.8178 0.5888; 0.9113 0.5628 0.5887; 0.4446 0.6314 0.5692; 0.5325 0.8824 0.5691; 0.4394 0.1296 0.5674; 0.5207 0.3804 0.5670; 0.8985 0.1874 0.5078; 0.0624 0.4382 0.5078; 0.9112 0.6872 0.5068; 0.0623 0.9361 0.5061; 0.5265 0.3699 0.4867; 0.4384 0.1181 0.4867; 0.4438 0.6215 0.4865; 0.5302 0.8697 0.4862; 0.0633 0.3136 0.4292; 0.9030 0.0623 0.4262; 0.8989 0.5619 0.4260; 0.0752 0.8097 0.4255; 0.5197 0.3822 0.4060; 0.4353 0.1289 0.4055; 0.4416 0.6317 0.4031; 0.5393 0.8805 0.4023; 0.8730 0.2024 0.3516; 0.0698 0.9384 0.3490; 0.0577 0.4439 0.3474; 0.9123 0.6892 0.3473; 0.4077 0.1287 0.3252; 0.5103 0.3709 0.3249; 0.5270 0.8765 0.3173; 0.4462 0.6229 0.3168; 0.8454 0.0584 0.2828; 0.0323 0.3080 0.2699; 0.0932 0.8236 0.2652; 0.9026 0.5727 0.2627; 0.5119 0.3974 0.2423; 0.4025 0.1240 0.2406", "Be": "0.1076 0.0081 0.7153", "Hf": "0.3228 0.2749 0.6956; 0.7171 0.5082 0.6892; 0.2656 0.7663 0.6889; 0.2664 0.9864 0.6137; 0.7232 0.7351 0.6099; 0.2536 0.4813 0.6091; 0.7009 0.2318 0.6048; 0.2556 0.7698 0.5283; 0.7189 0.0147 0.5276; 0.7155 0.5188 0.5273; 0.2472 0.2661 0.5265; 0.2480 0.4861 0.4470; 0.7111 0.2311 0.4459; 0.7244 0.7349 0.4454; 0.2516 0.9820 0.4449; 0.2368 0.2678 0.3673; 0.6977 0.5137 0.3646; 0.2755 0.7711 0.3627; 0.7136 0.0252 0.3614; 0.7807 0.7359 0.2893; 0.2099 0.9964 0.2857; 0.2115 0.4697 0.2846; 0.6767 0.2351 0.2829"}}, "notes_on_the_results": {"doubts": ["With the host's own atoms put back, the film with the dopants in the top layer relaxes in PET-MAD to 0.35 eV over the undoped film, so its values probably include a lasting rearrangement of the host or its protons.", "With the host's own atoms put back, the film with the dopants in the bottom layer relaxes in PET-MAD to 1.97 eV over the undoped film, so its values probably include a lasting rearrangement of the host or its protons.", "With the dopants in the middle, the bonds of a face's layer change by 0.50 Å, though the film passes our mark, so the values that count from it include that rearrangement."]}, "run_times": ["a crystal's r²SCAN+rVV10 relaxation in VASP, with steps from PET-MAD, 2 runs (4 to 12 atoms): 88 to 430 s each on 8 vCPUs (AMD EPYC).", "a search of the faces with the learned potential PET-MAD, 4 runs (36 to 78 atoms): 380 to 760 s each on 16 vCPUs (AMD EPYC, Intel Xeon).", "a film's r²SCAN+rVV10 relaxation in VASP, with steps from PET-MAD, 16 runs (77 to 78 atoms): 702 to 1,864 s each on 16 vCPUs (AMD EPYC, Intel Xeon).", "a search of the dopants' sites with the learned potential PET-MAD, 16 runs (77 atoms): 318 to 716 s each on 32 vCPUs (AMD EPYC, Intel Xeon).", "a search of the dopants' sites with the learned potential PET-MAD, 11 runs (77 atoms): 23 to 171 s each on 8 vCPUs (AMD EPYC, Intel Xeon).", "a film's single points in VASP, in r²SCAN+rVV10, r²SCAN, PBEsol and the LDA, with Bader's charges by critic2, 4 runs (77 to 78 atoms): 1,458 to 1,716 s each on 16 vCPUs (AMD EPYC, Intel Xeon).", "a film's one-shot HSE06 single point in VASP, after one in r²SCAN+rVV10, 4 runs (77 to 78 atoms): 570 to 1,376 s each on 32 vCPUs (AMD EPYC, Intel Xeon).", "a crystal's single points in VASP, in r²SCAN+rVV10, r²SCAN, PBEsol and the LDA, with Bader's charges by critic2, 2 runs (4 to 24 atoms): 53 to 327 s each on 8 vCPUs (AMD EPYC).", "a crystal's one-shot HSE06 single point in VASP, after one in r²SCAN+rVV10, 3 runs (4 to 24 atoms): 38 to 200 s each on 8 vCPUs (AMD EPYC).", "a crystal's r²SCAN+rVV10 relaxation in VASP, with steps from PET-MAD (12 atoms): 473 s on 16 vCPUs (AMD EPYC).", "a crystal's single points in VASP, in r²SCAN+rVV10, r²SCAN, PBEsol and the LDA, with Bader's charges by critic2 (12 atoms): 176 s on 16 vCPUs (AMD EPYC)."]}